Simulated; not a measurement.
{"formula": "Bi2O3", "space_group": "P2_1/c", "property": "point defect", "of": {"defect": "interstitial Bi"}, "method": {"name": "HSE06 supercell at one k-point, with the atoms held where r²SCAN left them after a search in PBEsol, and corrected for its size", "program": "VASP 6.6.1, with our DFT code for the band gap and the permittivities, and pydefect 0.10.1 for the correction"}, "notes": ["Charges from +5 to +1 were calculated, in a supercell of 80 atoms whose images lie 11.9 Å apart. There, at one mean-value k-point, away from Γ, VASP relaxed 22 defect structures with PBEsol, and then, with r²SCAN, the best at each charge that the defect held. A relaxation stops, often at its first step in the second functional, once it is predicted to gain under 4 meV more in the first or 8 meV in the second, and that gain is counted. One that runs out of steps may have up to 50 meV left. The size correction (after Kumagai and Oba) uses a static permittivity of 22 to 86 by axis.", "Only its likeliest places were calculated, so a lower one may have been missed. Only the nearest neighbours are listed, so longer bonds may be left out.", "In such a compound of Bi, HSE06's gap may be too wide as well as too narrow, and the levels' depths err with it.", "The remaining notes are on the crystal's structure and ground state.", "With spin–orbit coupling a gap in r²SCAN is usually too narrow, so it needn't be nearer the real one than the gap without."], "caution": "Some of these results are doubtful; see the notes after them.", "values": {"host_band_gap_eV": 3.34, "stable_charges": null, "transition_levels": [{"charges": "+5/+3", "above_valence_band_eV": 0.56, "below_conduction_band_eV": 2.78}, {"charges": "+3/+1", "above_valence_band_eV": 1.74, "below_conduction_band_eV": 1.59}, {"charges": "+1/0", "above_valence_band_eV": null, "below_conduction_band_eV": null}]}, "structure": {"cell": {"a": 9.309, "b": 7.342, "c": 10.114, "beta": 102.54}, "sites": [["Bi", "4e", 0.073, 0.1275, 0.1643], ["Bi", "4e", 0.2103, 0.5943, 0.0732], ["Bi", "4e", 0.2909, 0.1152, 0.9335], ["Bi", "4e", 0.4149, 0.5958, 0.8189], ["O", "4e", 0.0712, 0.1324, 0.825], ["O", "4e", 0.2163, 0.5614, 0.5748], ["O", "4e", 0.2217, 0.0466, 0.3434], ["O", "4e", 0.2683, 0.1966, 0.6136], ["O", "4e", 0.3068, 0.6419, 0.2838], ["O", "4e", 0.4187, 0.6481, 0.0304]], "relaxed_in": "r²SCAN", "starting_structure": "a calculated one from the Materials Project"}, "ground_state": {"method": "r²SCAN", "program": "our DFT code", "energy_above_hull_meV_per_atom": 10, "magnetic_order": "none"}, "notes_on_the_results": {"notes": ["VASP then ran HSE06 on five of the defect's structures and on the perfect cell, with the atoms held. Those are the states that were stable in r²SCAN or might become so, and the hybrid hasn't tested any other charge. The valence-band top is the perfect cell's highest level, moved by r²SCAN's step from its k-point to the true top, and the gap of 3.3 eV is HSE06's by our DFT code. These values leave out spin–orbit coupling, which narrows the ground state's gap by 0.24 eV.", "The study in r²SCAN has these doubts. No charge more negative than +1 was calculated. The defect may rearrange again to take more carriers, so which of those are stable isn't known. The hybrid ran only on its structures, so a level beside a charge of 0 isn't settled here either.", "As the Fermi level rises through the gap, the defect's charge seems to go from +5 to +3, then +1, then 0. (+5/+3) lies 0.56 eV above the valence-band top and 2.78 eV below the conduction-band bottom. It takes more than one electron at once (negative U), and there the charge +4 lies 0.51 eV higher. (+3/+1) lies 1.74 eV above the valence-band top and 1.59 eV below the conduction-band bottom. It takes more than one electron at once (negative U), and there the charge +2 lies 0.12 eV higher. (+1/0) isn't settled: at a charge of 0, its electron might trap itself in so polar a crystal, and no distortion that would trap it was calculated. It isn't known whether the defect can turn negative.", "Counting from the valence-band top, the study from r²SCAN's energies, in the same gap, has (+5/+3) at 0.55 eV; (+3/+1) at 1.74 eV; (+1/0) not settled. Not all of that study's levels are settled.", "At a charge of +3, it has 5 O at 2.13 to 2.58 Å, and one Bi atom has moved 0.8 Å away from it. At a charge of +1, it has 4 O at 2.24 to 2.67 Å, and 2 Bi atoms have moved 0.8 to 0.9 Å away from it. At a charge of +5, it has 3 O at 2.12 to 2.20 Å, and one O atom has moved 1.2 Å away from it.", "At a charge of +5, HSE06 leaves a force of 0.9 eV/Å, net of any in the perfect cell, on an atom, so that state might gain up to some tenths of an eV by relaxing.", "At a charge of +5 at least one starting structure didn't settle, or rearranged the whole cell, and is left out. At a charge of +5 the correction for the cell's size is 1.5 eV. It takes the charge as a point, and hasn't been tested here at so high a charge, so what rests on that state is less sure than usual. Not every starting structure settled in the search for a distortion that traps an electron at a charge of +5, so a lower state at a charge of +4 may have been missed.", "The remaining notes are on the crystal's structure and ground state.", "The crystal lies 10 meV per atom above another structure of this formula, a measured one (COD 1526458) in space group P2_1/c too but with its atoms arranged differently.", "The ground state's band edges weren't searched for again with spin–orbit coupling, so its gap with that may be too wide.", "Without spin–orbit coupling, a wide gap in r²SCAN of an oxide of Bi is typically within about 10% of the measured edge of absorption."], "on_the_method": {"known_error": "This sort of defect wasn't checked systematically, but donors' levels deeper than 0.1 eV were 0.3 eV from measured ones on average, and anion vacancies' 0.5 eV."}}, "run_times": {"this_property": ["Our DFT code, r²SCAN single point, 2 runs (40 atoms): 8 s (18 k-points) and 15 s (60 k-points) on 16 vCPUs (AMD EPYC).", "Our DFT code, HSE06 single point with band energies (40 atoms, 18 k-points, bands at 3 k-points): 5.5 min on 32 vCPUs (AMD EPYC).", "Our DFT code, r²SCAN single point with band energies (40 atoms, 36 k-points, bands at 4 k-points): 13 s on 16 vCPUs (AMD EPYC).", "Our DFT code, r²SCAN DFPT Γ-point phonons, permittivity and Born charges with their ground state (40 atoms, 24 k-points, further k-points of its own for the field's response): 4.1 min on 16 vCPUs (AMD EPYC).", "Our DFT code, r²SCAN DFPT Γ-point phonons with their ground state (40 atoms, 90 k-points): 15 min on 16 vCPUs (AMD EPYC).", "pydefect, finite-size charge corrections, 42 runs: 2 to 6 s each on 4 vCPUs (AMD EPYC), summing to 1.9 min.", "Its runs, timed or not, include those on the perfect crystal, and the semilocal search for the defect's structures."]}}